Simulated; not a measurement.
{"material": "amorphous Al₇₅Sr₁₅La₁₀ oxynitride with 36% N", "nominal_atomic_percent": {"Al": 33.97, "La": 4.53, "N": 19.69, "O": 35.01, "Sr": 6.79}, "how_its_cells_were_made": "The learned potential PET-MAD-S 1.6 cooled 6 melts of about 99 atoms (starting temperature 3500 to 3800 K) at 76 to 84 K/ps, with its pressure corrected to DFT's, to 45% of their starting temperature, and then to 300 K in a few ps. VASP, in r²SCAN+rVV10 without spin, then relaxed each glass's atoms and volume at 0 K. Springs kept the hot anions from pairing. So fast a quench leaves more disorder than a real glass has, and the composition may really crystallise or unmix.", "cells": 6, "density": {"method": "The volume that VASP's r²SCAN+rVV10 gave after the learned potential's quench.", "known_error": "It was 4% from the measured density (root mean square) in 45 oxide glasses and dense films.", "g_per_cm3": 3.79}, "thermal_conductivity": {"method": "Calculated by the harmonic theory of Allen and Feldman, in r²SCAN+rVV10 without spin, by our plane-wave PAW DFT code. That relaxed each cell's atoms again at its volume, to 0.003 eV/Å, and found its force constants by perturbation theory, at 500 eV and Γ. They were interpolated to 4×4×4 wavevectors, with the long-ranged forces of the Born charges. A mode's diffusivity sums its couplings to the others by the heat flux, and we gave that sum's delta function a Gaussian's standard deviation of 1.3 to 1.4 meV, which is four spacings of the lower half of the modes. The modes have Bose–Einstein statistics, and the structure is frozen at every temperature. Anharmonicity, the long free paths of sound waves, any electrons' heat and a film's interfaces are left out.", "known_error": "It usually reads low, and it failed its check on films. For about 55 bulk oxide glasses at room temperature, it gave a median 0.8 of the measured value, and 0.65 to 1.1 for eight in ten. About a quarter of those were measured as diffusivities, which we multiplied by our own heat capacities. For 19 oxide and nitride films the median was 0.8 too, but that range was 0.5 to 1.6, and it predicted the changes between one laboratory's films no better than assuming none. In–Zn and In–Ga–Zn oxides read 0.45 to 0.75, and no oxide of Hf or Zr could be checked. Other temperatures are nearly unchecked, and the cold values can be much lower still, as Si₃N₄'s was at 100 K.", "numerical_tests": "In tests on three to fourteen oxide cells each, other k-points, a higher cutoff or HSE06 moved the value at 300 K by under 2%. Twice the atoms moved Al₂O₃'s by 2%, and SiO₂'s by −1 ± 8%. VASP's force constants, with our own sum, agreed within 3% in two cells.", "at_300_k_w_per_m_k": 0.948, "its_standard_error_over_the_cells": 0.02, "by_cell_at_300_k_w_per_m_k": {"1": 0.983, "2": 0.921, "3": 0.89, "4": 0.947, "5": 1.02, "6": 0.924}, "thermal_diffusivity_at_300_k_mm2_per_s": 0.436, "by_temperature_w_per_m_k": {"100 K": 0.395, "150 K": 0.601, "200 K": 0.755, "250 K": 0.867, "300 K": 0.948, "400 K": 1.05, "500 K": 1.11, "600 K": 1.15}}, "minimum_thermal_conductivity": {"method": "Cahill and Pohl's formula, for comparison, with the speeds of sound from Voigt's averages of VASP's r²SCAN+rVV10 elastic constants. For those a learned potential proposed how the ions follow a strain.", "known_error": "For about 75 oxides and nitrides, the value at 300 K was a median 1.0 times the measured one, and 0.7 to 1.6 for eight in ten. Such cells' Young's moduli average about a fifth under the measured ones, so the speeds are probably a tenth low.", "longitudinal_and_transverse_speeds_km_per_s": [6.79, 3.73], "at_300_k_w_per_m_k": 1.2, "at_high_temperature_w_per_m_k": 1.4}, "thermodynamics": {"method": "Our harmonic sums over the same r²SCAN+rVV10 modes of our DFT code, at constant volume.", "known_error": "They weren't checked against measurements. They leave out anharmonicity, expansion, the glass transition and the configurational entropy.", "heat_capacity_j_per_g_k": {"100 K": 0.202, "150 K": 0.323, "200 K": 0.427, "250 K": 0.51, "300 K": 0.574, "400 K": 0.663, "500 K": 0.715, "600 K": 0.748}, "vibrational_entropy_at_300_k_j_per_k_and_mole_of_atoms": 16.2, "zero_point_energy_mev_per_atom": 82.2}, "vibrations": {"method": "Our sums over the same harmonic r²SCAN+rVV10 modes and Allen–Feldman diffusivities of our DFT code, with the cells pooled. A participation ratio is 1 where all atoms share a mode's energy equally.", "known_error": "They weren't checked against measurements. In four cells of various glasses, VASP's wavenumbers agreed within about 5 cm⁻¹ (root mean square). So small a cell describes the lowest band poorly, and overstates a localised mode's participation ratio.", "columns": ["per cent of the modes", "their mean diffusivity in mm²/s", "per cent of the conductivity at 300 K", "their mean participation ratio at Γ", "per cent of the infrared intensity at Γ, by the Born charges of every cell"], "by_wavenumber_per_cm": {"0 to 100": [6.3, 0.589, 12.4, 0.11, 1.1], "100 to 200": [13.3, 0.48, 20.4, 0.3, 3.8], "200 to 300": [14.7, 0.529, 23.1, 0.47, 5.5], "300 to 400": [14.6, 0.505, 19.6, 0.44, 8.6], "400 to 500": [11.5, 0.395, 10.6, 0.41, 9.8], "500 to 600": [10.0, 0.274, 5.3, 0.34, 12.9], "600 to 700": [10.6, 0.236, 4.0, 0.29, 24.0], "700 to 800": [9.2, 0.237, 2.8, 0.23, 19.7], "800 to 900": [6.7, 0.221, 1.5, 0.15, 10.8], "900 to 1000": [2.8, 0.14, 0.3, 0.06, 3.5], "1000 to 1100": [0.2, 0.012, 0.0, 0.02, 0.4]}}, "dielectric_response": {"method": "Perturbation theory in r²SCAN+rVV10 by our DFT code, on a shifted 2×2×2 mesh, with the ions' part from the harmonic modes at Γ. One soft mode can dominate that part in a cell, so these are medians over every cell.", "known_error": "These weren't themselves checked against measurements. In 356 oxide cells both constants were a median 2% above those of a method in VASP, whose static constant erred by about 25% against measured oxides. That one was 1.6 to 1.8 times too high for five of nine films with much La or Zr, and only 0.4 to 0.6 of the four highest measured constants, those of Nb₂O₅, SrTa₂O₆, LaLuO₃ and a bismuth borate.", "electronic_dielectric_constant": 3.61, "static_dielectric_constant": 11.2, "mean_born_charges_e": {"Al": 2.53, "La": 3.87, "N": -2.39, "O": -2.1, "Sr": 2.51}}, "run_times": ["r²SCAN+rVV10 relaxation, perturbation theory with a field and Allen–Feldman sums in our DFT code, 6 runs (97 to 102 atoms): 383 to 444 s each on 16 vCPUs (AMD EPYC)."]}